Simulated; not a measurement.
{"series": "A molecule breaks one of its bonds on a bare surface (the etchant: PF₃)", "what_changes": "the surface and its site", "about": "These values are gathered from the members' own records, and the series may have further members that aren't given here. A pair of members is compared in the methods that have both. The methods disagree on it if two put it in opposite orders, each by more than any stated margin, and it's otherwise too close to tell if one is within that margin. Signs are counted likewise. A percentage is null where the mean size is within the margin. Agreement between methods doesn't show that they're right.", "quantities": [{"quantity": "the barrier from the lowest earlier minimum on the surface to the saddle, in eV"}, {"quantity": "the largest rise on the whole way from the reactants to the products, any desorption included, in eV"}, {"quantity": "the saddle's energy from the gas, in eV", "methods_and_checks": ["Plane-wave PAW DFT on slabs in VASP 6.6.1, with no zero-point terms. A learned potential proposed the structures, r²SCAN+rVV10 converged them, and any other method is a single point on those. This sort of step hasn't been checked against measurements. Where 17 saddles from the same search were set against experiments, mostly for small molecules on silicon and metals, r²SCAN+rVV10's energy from the gas was off by 0.38 eV on average (70% of their mean size), and too low in 16. These checks, and any counts of repeated searches, are from calculations in our DFT code, another code. The quickest 26 of 28 steps that were searched afresh in both codes had the same sort of outcome, though in one a search found only a part of the path. Their r²SCAN+rVV10 barriers and other energies differed by a mean 0.018 eV (under 2%), and by at most 0.05 eV but for two reaction energies (0.13 and 0.28 eV), whose searches probably found different products. The other 2 weren't compared. RPBE has no dispersion term, so can put a state that dispersion binds, as it does a large adsorbed molecule, far too high. The methods' agreement is therefore also counted without it."], "members": [{"member": "a free monolayer of MoS₂, with one top S in 16 missing", "r²SCAN+rVV10": 1.21, "HSE06-D3(BJ)": 1.36, "rev-vdW-DF2": 1.1, "RPBE": 2.09}, {"member": "bare AlN(10-10)", "note": "A path with no barrier was found."}, {"member": "bare GaAs(110)", "r²SCAN+rVV10": 0.17, "HSE06-D3(BJ)": 0.18, "rev-vdW-DF2": 0.22, "RPBE": 0.94}, {"member": "bare GaN(10-10)", "note": "Its own record lists a doubt. Its path starts from an adduct with the surface, whose forming wasn't followed.", "HSE06-D3(BJ)": -0.69, "rev-vdW-DF2": -0.45}, {"member": "bare GaSb(110)", "note": "Its own record lists a doubt. Its saddle is very loose, or another motion's.", "r²SCAN+rVV10": 0.24, "HSE06-D3(BJ)": 0.24, "rev-vdW-DF2": 0.24, "RPBE": 0.88}, {"member": "bare Ge(100), with buckled dimers (p(2×2))", "note": "Its own record lists a doubt.", "r²SCAN+rVV10": -0.18, "HSE06-D3(BJ)": -0.03, "rev-vdW-DF2": -0.1, "RPBE": 0.57}, {"member": "bare Ge(111), with adatoms and rest atoms (2×2)", "note": "Its own record lists a doubt.", "r²SCAN+rVV10": 0.7, "HSE06-D3(BJ)": 0.75, "rev-vdW-DF2": 0.75, "RPBE": 1.27}, {"member": "bare InAs(110)", "note": "Its own record lists a doubt. Its saddle is very loose, or another motion's.", "r²SCAN+rVV10": 0.24, "HSE06-D3(BJ)": 0.26, "rev-vdW-DF2": 0.26, "RPBE": 0.84}, {"member": "bare In₀.₅Ga₀.₅As(110)", "note": "Its own record lists a doubt.", "r²SCAN+rVV10": 0.02, "HSE06-D3(BJ)": 0.04, "rev-vdW-DF2": 0.07, "RPBE": 0.78}, {"member": "bare MgO(100)", "note": "Its own record lists a doubt. Its saddle is very loose, or another motion's. Its path starts from an adduct with the surface, whose forming wasn't followed.", "HSE06-D3(BJ)": -0.35, "rev-vdW-DF2": -0.18, "RPBE": 0.4}, {"member": "bare Si(100), with buckled dimers (p(2×2))", "note": "Its own record lists a doubt.", "r²SCAN+rVV10": -0.32, "HSE06-D3(BJ)": -0.29, "RPBE": 0.35}, {"member": "bare Si₀.₅Ge₀.₅(100), with buckled dimers (p(2×2))", "note": "Its own record lists a doubt. Its path leads to F (on 1 Si) + PF₂ (on 1 Ge), in a form 0.62 eV above the lowest product found in r²SCAN+rVV10. The barrier to that one wasn't calculated.", "r²SCAN+rVV10": -0.28, "HSE06-D3(BJ)": -0.24, "rev-vdW-DF2": -0.21, "RPBE": 0.46}, {"member": "bare amorphous Al₂O₃", "note": "Its own record lists a doubt.", "r²SCAN+rVV10": -0.72, "HSE06-D3(BJ)": -0.62, "rev-vdW-DF2": -0.64, "RPBE": -0.11}, {"member": "bare amorphous InGaZnO₄", "note": "Its own record lists a doubt. Its path leads to F (on 1 In and 1 Zn) + PF₂ (on 1 O), in a form 0.73 eV above the lowest product found in r²SCAN+rVV10. The barrier to that one wasn't calculated.", "r²SCAN+rVV10": -0.35, "HSE06-D3(BJ)": -0.17, "rev-vdW-DF2": -0.16, "RPBE": 0.7}, {"member": "bare anatase TiO₂(101)", "r²SCAN+rVV10": 0.24, "HSE06-D3(BJ)": 0.28, "RPBE": 1.03}, {"member": "bare bixbyite Y₂O₃(111)", "note": "A path with no barrier was found. Its path starts from an adduct with the surface, whose forming wasn't followed."}, {"member": "bare hexagonal La₂O₃(0001)", "note": "Its own record lists a doubt. Its path starts from an adduct with the surface, whose forming wasn't followed.", "r²SCAN+rVV10": -0.68, "HSE06-D3(BJ)": -0.8, "rev-vdW-DF2": -0.49}, {"member": "bare monoclinic ZrO₂(-111)", "note": "Its own record lists a doubt. Its path starts from an adduct with the surface, whose forming wasn't followed. Its path leads to F (on 1 Zr) + PF₂ (on 1 O and 2 Zr), in a form 0.93 eV above the lowest product found in r²SCAN+rVV10. The barrier to that one wasn't calculated.", "r²SCAN+rVV10": -1.42, "HSE06-D3(BJ)": -1.46, "rev-vdW-DF2": -1.21, "RPBE": -0.14}, {"member": "bare rutile GeO₂(110)", "note": "Its own record lists a doubt.", "r²SCAN+rVV10": -0.06, "HSE06-D3(BJ)": 0.12, "rev-vdW-DF2": 0.05, "RPBE": 0.94}, {"member": "bare rutile SnO₂(110)", "note": "Its own record lists a doubt.", "r²SCAN+rVV10": -0.45, "HSE06-D3(BJ)": -0.3, "rev-vdW-DF2": -0.32, "RPBE": 0.48}, {"member": "bare wurtzite ZnO(10-10)", "note": "Its own record lists a doubt. Its path starts from an adduct with the surface, whose forming wasn't followed.", "r²SCAN+rVV10": -1.56, "HSE06-D3(BJ)": -1.48, "rev-vdW-DF2": -1.31, "RPBE": -0.61}, {"member": "bare α-Al₂O₃(0001)", "r²SCAN+rVV10": -0.53, "HSE06-D3(BJ)": -0.36, "rev-vdW-DF2": -0.54, "RPBE": 0.34}, {"member": "bare α-Al₂O₃(1-102)", "note": "Its own record lists a doubt. Its path starts from an adduct with the surface, whose forming wasn't followed.", "r²SCAN+rVV10": -1.96, "HSE06-D3(BJ)": -1.89, "rev-vdW-DF2": -1.8, "RPBE": -0.94}, {"member": "bare β-Ga₂O₃(010)", "note": "Its own record lists a doubt. Its path starts from an adduct with the surface, whose forming wasn't followed.", "r²SCAN+rVV10": -1.14, "HSE06-D3(BJ)": -0.99, "RPBE": 0.06}, {"member": "bare β-Si₃N₄(0001)", "note": "Its own record lists a doubt. Its path starts from an adduct with the surface, whose forming wasn't followed.", "r²SCAN+rVV10": -1.66, "HSE06-D3(BJ)": -1.67, "rev-vdW-DF2": -1.41, "RPBE": -0.64}, {"member": "bare β-Si₃N₄(10-10)", "note": "A path with no barrier was found."}]}, {"quantity": "the adsorption energy, in eV"}, {"quantity": "the reaction energy, in eV", "methods_and_checks": ["Plane-wave PAW DFT on slabs in VASP 6.6.1, with no zero-point terms. A learned potential proposed the structures, r²SCAN+rVV10 converged them, and any other method is a single point on those. This sort of step hasn't been checked against measurements. Where 17 saddles from the same search were set against experiments, mostly for small molecules on silicon and metals, r²SCAN+rVV10's energy from the gas was off by 0.38 eV on average (70% of their mean size), and too low in 16. These checks, and any counts of repeated searches, are from calculations in our DFT code, another code. The quickest 26 of 28 steps that were searched afresh in both codes had the same sort of outcome, though in one a search found only a part of the path. Their r²SCAN+rVV10 barriers and other energies differed by a mean 0.018 eV (under 2%), and by at most 0.05 eV but for two reaction energies (0.13 and 0.28 eV), whose searches probably found different products. The other 2 weren't compared. RPBE has no dispersion term, so can put a state that dispersion binds, as it does a large adsorbed molecule, far too high. The methods' agreement is therefore also counted without it. A member's note names its product. In a plain one just one of the gas's bonds has parted, no halogen has taken the site of one of the surface's anions, and no two of those have bonded. A product that has reacted further can lie far lower, and so doesn't compare with plain ones."], "members": [{"member": "a free monolayer of MoS₂, with one top S in 16 missing", "note": "Its path ends as F (on 2 Mo) + PF₂ (near the surface, with no covalent bond to it).", "r²SCAN+rVV10": 0.91, "HSE06-D3(BJ)": 0.91, "rev-vdW-DF2": 1.09, "RPBE": 1.82}, {"member": "bare AlN(10-10)", "note": "Its path ends as F (on 1 Al) + PF₂ (on 1 Al and 1 N). DFT also met a lower product, in which another of the gas's bonds is stretched by over a fifth, for a reaction energy of -3.98 eV in r²SCAN+rVV10.", "r²SCAN+rVV10": -3.6, "HSE06-D3(BJ)": -3.65, "rev-vdW-DF2": -3.26, "RPBE": -2.58}, {"member": "bare GaAs(110)", "note": "Its path ends as F (on 1 Ga) + PF₂ (on 1 As). It's to the lowest product found, which is at another bond or site than the path. The path's own is -0.15 eV in r²SCAN+rVV10. The lowest product found with no other bond of the gas parted is another form of F (on 1 Ga) + PF₂ (on 1 As).", "r²SCAN+rVV10": -0.34, "HSE06-D3(BJ)": -0.4, "rev-vdW-DF2": -0.26}, {"member": "bare GaN(10-10)", "note": "Its own record lists a doubt. Its path starts from an adduct with the surface, whose forming wasn't followed. Its path ends as F (on 1 Ga) + PF₂ (on 1 Ga and 1 N), with the surface's Ga86–N91 formed, and Ga86–N92 parted. It's to the lowest product found, which is at another bond or site than the path. The path's own is -2.20 eV in r²SCAN+rVV10. The lowest product found with no other bond of the gas parted is another form of F (on 1 Ga) + PF₂ (on 1 Ga and 1 N).", "r²SCAN+rVV10": -2.54, "HSE06-D3(BJ)": -2.52, "rev-vdW-DF2": -2.23, "RPBE": -1.41}, {"member": "bare GaSb(110)", "note": "Its own record lists a doubt. Its path ends as F (on 1 Ga) + PF₂ (on 1 Sb). It's to the lowest product found, which is at another bond or site than the path. The path's own is +0.05 eV in r²SCAN+rVV10. The lowest product found with no other bond of the gas parted is another form of F (on 1 Ga) + PF₂ (on 1 Sb).", "r²SCAN+rVV10": -0.14, "HSE06-D3(BJ)": -0.22, "rev-vdW-DF2": -0.14, "RPBE": 0.37}, {"member": "bare Ge(100), with buckled dimers (p(2×2))", "note": "Its own record lists a doubt. Its path ends as F (on 1 Ge) + PF₂ (on 1 Ge). It's to the lowest product found, which is at another bond or site than the path. The path's own is -0.59 eV in r²SCAN+rVV10. The lowest product found with no other bond of the gas parted is another form of F (on 1 Ge) + PF₂ (on 1 Ge).", "r²SCAN+rVV10": -0.89, "HSE06-D3(BJ)": -0.89, "rev-vdW-DF2": -0.69}, {"member": "bare Ge(111), with adatoms and rest atoms (2×2)", "note": "Its own record lists a doubt. Its path ends as F (on 1 Ge) + PF₂ (on 1 Ge). It's to the lowest product found, which is at another bond or site than the path. The path's own is -0.19 eV in r²SCAN+rVV10. The lowest product found with no other bond of the gas parted is F (on 1 Ge) + PF₂ (on 1 Ge), with the surface's Ge49–Ge73 parted.", "r²SCAN+rVV10": -0.49, "HSE06-D3(BJ)": -0.6, "rev-vdW-DF2": -0.23, "RPBE": 0.16}, {"member": "bare InAs(110)", "note": "Its own record lists a doubt. Its path ends as F (on 1 In) + PF₂ (on 1 As). It's to the lowest product found, which is at another bond or site than the path. The path's own is +0.04 eV in r²SCAN+rVV10. The lowest product found with no other bond of the gas parted is another form of F (on 1 In) + PF₂ (on 1 As).", "r²SCAN+rVV10": -0.05, "HSE06-D3(BJ)": -0.08, "rev-vdW-DF2": -0.01, "RPBE": 0.48}, {"member": "bare In₀.₅Ga₀.₅As(110)", "note": "Its own record lists a doubt. Its path ends as F (on 1 Ga) + PF₂ (on 1 As). It's to the lowest product found, which is at another bond or site than the path. The path's own is -0.16 eV in r²SCAN+rVV10. The lowest product found with no other bond of the gas parted is another form of F (on 1 Ga) + PF₂ (on 1 As).", "r²SCAN+rVV10": -0.38, "HSE06-D3(BJ)": -0.44, "rev-vdW-DF2": -0.3, "RPBE": 0.23}, {"member": "bare MgO(100)", "note": "Its own record lists a doubt. Its path starts from an adduct with the surface, whose forming wasn't followed. Its path ends as F (on 2 Mg) + PF₂ (on 2 Mg and 1 O), with the surface's Mg33–O81 parted. DFT also met a lower product, in which F98 has taken O81's site, for a reaction energy of -2.24 eV in r²SCAN+rVV10.", "HSE06-D3(BJ)": -0.35, "rev-vdW-DF2": -0.19, "RPBE": 0.39}, {"member": "bare Si(100), with buckled dimers (p(2×2))", "note": "Its own record lists a doubt. Its path ends as F (on 1 Si) + PF₂ (on 1 Si). It's to the lowest product found, which is at another bond or site than the path. The path's own is -1.79 eV in r²SCAN+rVV10. The lowest product found with no other bond of the gas parted is F (on 1 Si) + PF₂ (on 3 Si).", "r²SCAN+rVV10": -2.26, "HSE06-D3(BJ)": -2.15, "rev-vdW-DF2": -2.0, "RPBE": -1.48}, {"member": "bare Si₀.₅Ge₀.₅(100), with buckled dimers (p(2×2))", "note": "Its own record lists a doubt. Its path ends as F (on 1 Si) + PF₂ (on 1 Ge). It's to the lowest product found, which is at another bond or site than the path. The path's own is -1.51 eV in r²SCAN+rVV10. The lowest product found with no other bond of the gas parted is F (on 1 Si) + PF₂ (on 1 Ge and 1 Si).", "r²SCAN+rVV10": -2.13, "HSE06-D3(BJ)": -2.05, "rev-vdW-DF2": -1.84, "RPBE": -1.35}, {"member": "bare amorphous Al₂O₃", "note": "Its own record lists a doubt. Its path ends as F (on 1 Al) + PF₂ (on 1 O). It's to the lowest product found, which is at another bond or site than the path. The path's own is -2.26 eV in r²SCAN+rVV10. The lowest product also has O50–Al88 and O56–Al88 formed, and O67–Al75 parted, which its energy includes. The lowest product found with no other bond of the gas parted is F (on 1 Al) + PF₂ (on 1 Al and 1 O).", "r²SCAN+rVV10": -2.68, "HSE06-D3(BJ)": -2.59, "rev-vdW-DF2": -2.56, "RPBE": -1.78}, {"member": "bare amorphous InGaZnO₄", "note": "Its own record lists a doubt. Its path ends as F (on 1 In and 1 Zn) + PF₂ (on 1 O). It's to the lowest product found, which is at another bond or site than the path. The path's own is -1.51 eV in r²SCAN+rVV10. The lowest product also has O66–Ga81 parted, which its energy includes. The lowest product found with no other bond of the gas parted is F (on 1 Ga) + PF₂ (on 1 O and 1 Zn).", "r²SCAN+rVV10": -2.25, "HSE06-D3(BJ)": -2.26, "rev-vdW-DF2": -1.81, "RPBE": -1.29}, {"member": "bare anatase TiO₂(101)", "note": "Its path ends as F (on 1 Ti) + PF₂ (on 1 O and 1 Ti). It's to the lowest product found, which is at another bond or site than the path. The path's own is -1.25 eV in r²SCAN+rVV10. The lowest product found with no other bond of the gas parted is another form of F (on 1 Ti) + PF₂ (on 1 O and 1 Ti).", "r²SCAN+rVV10": -1.37, "HSE06-D3(BJ)": -1.31, "rev-vdW-DF2": -1.13, "RPBE": -0.28}, {"member": "bare bixbyite Y₂O₃(111)", "note": "Its own record lists a doubt. Its path starts from an adduct with the surface, whose forming wasn't followed. Its path ends as F (on 3 Y) + PF₂ (on 1 O and 1 Y). It's to the lowest product found, which is at another bond or site than the path. The path's own is -3.02 eV in r²SCAN+rVV10. The lowest product found with no other bond of the gas parted, no halogen in an anion's site and no new bond between anions is another form of F (on 3 Y) + PF₂ (on 1 O and 1 Y). DFT also met a lower product, in which F122 has taken O119's site, for a reaction energy of -3.81 eV in r²SCAN+rVV10.", "r²SCAN+rVV10": -3.38, "HSE06-D3(BJ)": -3.35, "rev-vdW-DF2": -3.13, "RPBE": -2.41}, {"member": "bare hexagonal La₂O₃(0001)", "note": "Its own record lists a doubt. Its path starts from an adduct with the surface, whose forming wasn't followed. Its path ends as F (on 3 La) + PF₂ (on 1 La and 1 O), with the surface's La58–O85 formed. It's to the lowest product found, which is at another bond or site than the path. The path's own is -2.01 eV in r²SCAN+rVV10. The lowest product also has La57–O84 formed, which its energy includes. The lowest product found with no other bond of the gas parted, no halogen in an anion's site and no new bond between anions is F (on 3 La) + PF₂ (on 2 La and 1 O). DFT also met a lower product, in which F92 has taken O82's site, for a reaction energy of -2.38 eV in r²SCAN+rVV10.", "r²SCAN+rVV10": -2.11, "HSE06-D3(BJ)": -2.21, "rev-vdW-DF2": -1.84, "RPBE": -1.09}, {"member": "bare monoclinic ZrO₂(-111)", "note": "Its own record lists a doubt. Its path starts from an adduct with the surface, whose forming wasn't followed. Its path ends as F (on 1 Zr) + PF₂ (on 1 O and 2 Zr). It's to the lowest product found, which is at another bond or site than the path. The path's own is -1.50 eV in r²SCAN+rVV10. The lowest product found with no other bond of the gas parted is F (on 3 Zr) + PF₂ (on 1 O and 1 Zr).", "r²SCAN+rVV10": -2.43, "HSE06-D3(BJ)": -2.32, "rev-vdW-DF2": -2.12, "RPBE": -1.11}, {"member": "bare rutile GeO₂(110)", "note": "Its own record lists a doubt. Its path ends as F (on 1 Ge) + PF₂ (on 1 O).", "r²SCAN+rVV10": -1.51, "HSE06-D3(BJ)": -1.43, "rev-vdW-DF2": -1.21, "RPBE": -0.34}, {"member": "bare rutile SnO₂(110)", "note": "Its own record lists a doubt. Its path ends as F (on 1 Sn) + PF₂ (on 1 O and 1 Sn).", "r²SCAN+rVV10": -2.06, "HSE06-D3(BJ)": -1.98, "rev-vdW-DF2": -1.68, "RPBE": -0.78}, {"member": "bare wurtzite ZnO(10-10)", "note": "Its own record lists a doubt. Its path starts from an adduct with the surface, whose forming wasn't followed. Its path ends as F (on 2 Zn) + PF₂ (on 1 O and 1 Zn). It's to the lowest product found, which is at another bond or site than the path. The path's own is -1.61 eV in r²SCAN+rVV10. The lowest product also has Zn114–O121 formed, and Zn114–O122 parted, which its energy includes. The lowest product found with no other bond of the gas parted is another form of F (on 2 Zn) + PF₂ (on 1 O and 1 Zn).", "r²SCAN+rVV10": -1.82, "HSE06-D3(BJ)": -1.75, "rev-vdW-DF2": -1.41, "RPBE": -0.95}, {"member": "bare α-Al₂O₃(0001)", "note": "Its path ends as F (on 1 Al) + PF₂ (on 1 Al and 1 O), with the surface's Al99–O113 parted, where P141–F144 is stretched by over a fifth. That has reacted further, for -2.07 eV in r²SCAN+rVV10, and the value is to the lowest product found that hasn't. The lowest product also has Al105–O119 parted, which its energy includes. The lowest product found with no other bond of the gas parted is another form of F (on 1 Al) + PF₂ (on 1 Al and 1 O).", "r²SCAN+rVV10": -1.9, "HSE06-D3(BJ)": -1.83, "rev-vdW-DF2": -1.71, "RPBE": -1.12}, {"member": "bare α-Al₂O₃(1-102)", "note": "Its own record lists a doubt. Its path starts from an adduct with the surface, whose forming wasn't followed. Its path ends as F (on 1 Al) + PF₂ (on 2 Al and 1 O).", "r²SCAN+rVV10": -2.17, "HSE06-D3(BJ)": -2.05, "rev-vdW-DF2": -1.95, "RPBE": -0.99}, {"member": "bare β-Ga₂O₃(010)", "note": "Its own record lists a doubt. Its path starts from an adduct with the surface, whose forming wasn't followed. Its path ends as F (on 2 Ga) + PF₂ (on 1 Ga and 1 O), with the surface's Ga88–O110 parted.", "r²SCAN+rVV10": -3.09, "HSE06-D3(BJ)": -3.0, "rev-vdW-DF2": -2.55, "RPBE": -1.96}, {"member": "bare β-Si₃N₄(0001)", "note": "Its own record lists a doubt. Its path starts from an adduct with the surface, whose forming wasn't followed. Its path ends as F (on 1 Si) + PF₂ (on 1 N and 1 Si).", "r²SCAN+rVV10": -4.72, "HSE06-D3(BJ)": -4.77, "rev-vdW-DF2": -4.2, "RPBE": -3.4}, {"member": "bare β-Si₃N₄(10-10)", "note": "Its own record lists a doubt. Its path ends as F (on 1 Si) + PF₂ (on 1 N), with the surface's N44–Si80 and N45–Si81 parted.", "r²SCAN+rVV10": -4.26, "HSE06-D3(BJ)": -4.26, "rev-vdW-DF2": -3.94, "RPBE": -3.15}]}]}